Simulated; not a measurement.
{"formula": "Li2MnGeO4", "space_group": "Pmn2_1", "property": "band gap", "method": {"name": "HSE06, without phonons or spin–orbit coupling", "program": "dft", "known_error": "In our tests on eight chalcogenides of divalent manganese, HSE06 missed the measured gap by 0.3 eV on average, and was about 1 eV too narrow in the one oxide."}, "notes": ["Whether the gap is direct is judged in the zone of the magnetic cell, which is twice as large as the crystal's primitive cell and folds its bands.", "Excitations within a partly filled d shell can absorb light far below this gap.", "The remaining notes are on the crystal's structure and ground state.", "r²SCAN+U can choose the wrong magnetic order, or give one to a crystal that really has none."], "structure": {"cell": {"a": 6.464, "b": 5.446, "c": 5.057}, "sites": [["Li", "4b", 0.2497, 0.1691, 0], ["Mn", "2a", 0, 0.3235, 0.4977], ["Ge", "2a", 0, 0.6779, 0.0062], ["O", "2a", 0, 0.3666, 0.9061], ["O", "2a", 0, 0.6819, 0.3548], ["O", "4b", 0.2224, 0.8281, 0.8874]], "relaxed_in": "r²SCAN+U (U = 1.7 eV on Mn)", "starting_structure": "a calculated one from the Materials Project"}, "values": {"band_gap_eV": 3.98, "gap_type": "indirect, but nearly direct", "least_direct_gap_eV": 4.0, "sizes_of_the_largest_moments_within_atomic_spheres_μB": {"Mn": 4.09}}, "ground_state": {"method": "r²SCAN+U", "program": "dft", "energy_above_hull_meV_per_atom": 0, "band_gap_eV": 3.0, "magnetic_order": "antiferromagnetic"}, "run_times": {"this_property": ["HSE06 single point with band energies (32 atoms, 3×3×3 k-mesh, bands at 7 k-points, spin-polarised): 99 s on 16 vCPUs (Intel Xeon 6975P-C)."]}}